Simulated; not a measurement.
{"formula": "FeIn2Se4", "space_group": "I-4", "property": "magnetic ground state among collinear orders", "method": {"name": "r²SCAN+rVV10", "program": "dft", "known_error": "On insulators without a U in our tests, it told rightly whether a magnet has a net moment or is an antiferromagnet in 124 of 135, missed measured ordered moments by 0.4 μB on average, and gave an order to 9 of 22 that really have none. Its competing phases and elements may have used any of our builds. Put on one zero, their energies agreed within 0.13 meV per atom in nine of ten, but about one magnetic run in fifty ended in another state."}, "notes": ["The moments are spins alone, and a site's is that within a sphere whose radius is about 0.4 of its atom's shortest bond.", "Without a U, the gap in r²SCAN+rVV10 of a compound with moments on an open d shell can be several times too narrow."], "caution": "Some of these results are doubtful; see the notes after them.", "structure": {"cell": {"a": 5.754, "c": 11.403}, "sites": [["Fe", "2a", 0, 0, 0], ["In", "2b", 0, 0, 0.5], ["In", "2c", 0, 0.5, 0.25], ["Se", "8g", 0.2161, 0.2607, 0.8695]], "relaxed_in": "r²SCAN+rVV10", "starting_structure": "a calculated one from the Open Quantum Materials Database"}, "values": {"magnetic_order": "antiferromagnetic", "kind_of_order_is_decided_in_this_method": true, "net_moment_μB_per_formula_unit": 0.0, "site_moments_μB": {"Fe": [3.33, -3.33], "Se": [0.03, -0.03]}, "list_of_orders": [{"order": "the ground state's order (spins opposed in half of the Fe–Fe pairs at 5.78 Å and half at 6.98 Å)", "energy_meV_per_magnetic_atom": -10.6}, {"order": "spins opposed in all of the Fe–Fe pairs at 5.78 Å and half at 6.98 Å", "energy_meV_per_magnetic_atom": -10.0}, {"order": "spins opposed in none of the Fe–Fe pairs at 5.78 Å and all at 6.98 Å", "energy_meV_per_magnetic_atom": -4.3}, {"order": "parallel spins", "energy_meV_per_magnetic_atom": 0}]}, "ground_state": {"method": "r²SCAN+rVV10", "program": "dft", "energy_above_hull_meV_per_atom": 23}, "notes_on_the_results": {"notes": ["By their coarse meshes of k-points, the list's energies can be several meV off.", "Spins are opposed in half of the Fe–Fe pairs at 5.75 Å and in half at 7.00 Å. The spins form alternating (101) layers, 5.1 Å apart.", "This is the lowest state found from five collinear starts. The list's distances and energies, per Fe, are from rougher runs with fewer k-points, on the structure relaxed from parallel spins. With the two compared states relaxed and with the full k-points, this state lies 14.6 meV per Fe below parallel spins. The list leaves out the state without moments, which lies at +2502.", "In its magnetic order, a distortion strains the crystal by up to 0.8% and shifts atoms by up to 0.02 Å, which is averaged out in the structure that is given."]}}